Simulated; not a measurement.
{"formula": "Ga2AsP", "space_group": "R3m", "property": "point defect", "of": {"defect": "interstitial P"}, "method": {"name": "r²SCAN supercell at one k-point, searched from several starting structures in PBEsol, corrected for its size, and set against HSE06's band edges", "program": "VASP 6.6.1, with our DFT code for the band edges and the permittivity, and pydefect 0.10.1 for the correction", "known_error": "This sort of defect wasn't checked systematically, but donors' levels deeper than 0.1 eV were 0.4 eV from measured ones on average, and anion vacancies' 0.6 eV; formation energies were 0.5 eV off for Schottky and Frenkel pairs, nearly all in halides, and a like calculation of neutral oxygen vacancies was 0.8 eV off."}, "notes": ["Charges from +1 to −3 were calculated, in a supercell of 48 atoms whose images lie 10.4 Å apart. There, at one mean-value k-point, away from Γ, VASP relaxed 16 defect structures with PBEsol, and then, with r²SCAN, the best at each charge that the defect held. A relaxation stops, often at its first step in the second functional, once it is predicted to gain under 4 meV more in the first or 8 meV in the second, and that gain is counted. One that runs out of steps may have up to 50 meV left. The size correction (after Kumagai and Oba) uses a static permittivity of 12.3 to 12.4 by axis.", "Each charge's spin was chosen in PBEsol, at a k-point that splits degenerate levels, so a higher one may be the true one. Only its likeliest places were calculated, so a lower one may have been missed. Only the nearest neighbours are listed, so longer bonds may be left out.", "The remaining notes are on the crystal's structure and ground state.", "The gap in r²SCAN is typically 20 to 30% too narrow, by our tests."], "caution": "Some of these results are doubtful; see the notes after them.", "values": {"host_band_gap_eV": 1.85, "stable_charges": [1, 0, -1], "transition_levels": [{"charges": "+1/0", "above_valence_band_eV": 0.66, "below_conduction_band_eV": 1.19}, {"charges": "0/-1", "above_valence_band_eV": 1.02, "below_conduction_band_eV": 0.83}], "formation_energy_with_fermi_level_at_valence_band_top_eV": {"+1": 3.04, "0": 3.7, "-1": 4.72}, "formation_energy_with_fermi_level_in_mid_gap_eV": 3.7, "growth_for_these_energies": {"favours_the_defect": "most", "chemical_potentials_from_elements_at_0_K_eV": {"P": -0.14}, "in_equilibrium_with": ["the phases into which the crystal would decompose, in its place", "elemental As", "solid GaP from the Materials Project"]}, "opposite_growth": {"chemical_potentials_from_elements_at_0_K_eV": {"P": -1.05}, "in_equilibrium_with": ["the phases into which the crystal would decompose, in its place", "elemental Ga", "solid GaAs from the Materials Project"], "adds_to_formation_energy_eV": 0.91}, "unpaired_electrons": {"+1": 0, "0": 1, "-1": 0}, "capture_of_a_carrier": {"charge_before": -1, "captures": "hole", "zero_phonon_line_eV": 1.02, "relaxation_energy_eV": 0.25, "mean_phonon_energy_meV": 26, "huang_rhys_factor": 9.6, "classical_barrier_to_nonradiative_capture_eV": 0.59, "emission_peak_if_radiative_eV": 0.77, "emission_width_at_300_K_eV": 0.28}}, "structure": {"cell": {"a": 3.93, "c": 19.261}, "sites": [["Ga", "3a", 0, 0, 0], ["Ga", "3a", 0, 0, 0.4952], ["As", "3a", 0, 0, 0.6224], ["P", "3a", 0, 0, 0.1226]], "relaxed_in": "r²SCAN", "starting_structure": "a calculated one from the Materials Project"}, "ground_state": {"method": "r²SCAN", "program": "our DFT code", "energy_above_hull_meV_per_atom": 10, "magnetic_order": "none"}, "notes_on_the_results": {"notes": ["Aligned by the mean electrostatic potential, HSE06's valence-band top lies 0.20 eV below r²SCAN's, and its conduction-band bottom 0.21 eV above r²SCAN's, whose gap is 1.45 eV with the supercell's settings. Unless it is said below, a deep level stays put while those edges move, so its depth changes by that edge's shift.", "At a charge of −1, it has 1 P at 2.16 Å and 2 Ga at 2.22 to 2.44 Å, and one P atom has moved 1.0 Å away from it. At a charge of 0, with one unpaired electron and 58% of the atoms' spin on one P, it has 1 P at 2.11 Å and 1 Ga at 2.23 Å, and one P atom has moved 0.8 Å away from it. At a charge of +1, it has 1 P at 2.17 Å, 1 Ga at 2.22 Å and 1 As at 2.38 Å, and one Ga atom has moved 0.9 Å away from it.", "These energies put the crystal 10 meV per atom above its competing phases of other formulas, which is within the functional's error, so it is taken as level with them, which narrows the chemical potentials' range or fixes them. From its element at 0 K, whatever else that would form, it costs 0.14 eV less.", "At a charge of −1 the defect can capture a hole from the valence-band top, which frees 1.02 eV. The atoms then move, by 3.7 amu^½ Å in mass-weighted distance, and give 0.25 eV to phonons, so the emission peaks at 0.77 eV. Of that relaxation, 0.03 eV is the correction for the cell's size, mostly for the ions' polarisation beyond it. The motion and its forces are only those within the cell. By the forces that set off that motion, the phonons' mean energy is 26 meV, and so the Huang–Rhys factor is 9.6. That makes the band 0.19 eV wide at half its height in the cold, and 0.28 eV at 300 K. The two states' parabolas cross 0.59 eV up, which is the classical barrier to capture without light. Any error in HSE06's gap passes into these energies. Stiff modes rule the phonons' mean energy, so the Huang–Rhys factor is a lower bound. In our tests in GaN, this method's emission peaks were 0.15 to 0.9 eV too low.", "With the Fermi level at the valence-band top, the formation energy is 7.79 eV at a charge of −2 and 10.24 eV at −3. By these runs those charges are never stable, and in a larger cell the defect may not keep them.", "The remaining notes are on the crystal's structure and ground state.", "Another structure of this formula, one from Alexandria in space group I-42d, lies 6 meV per atom below the crystal."]}, "run_times": {"this_property": ["Our DFT code, r²SCAN single point (4 atoms, 108 k-points): 2 s on 4 vCPUs (AMD EPYC 9R45).", "Our DFT code, HSE06 single point with band energies (4 atoms, 196 k-points, bands at 1 k-point): 16 s on 16 vCPUs (AMD EPYC).", "Our DFT code, r²SCAN single point with band energies (4 atoms, 256 k-points, bands at 4 k-points): 5 s on 4 vCPUs (Intel Xeon 6975P-C).", "Our DFT code, r²SCAN DFPT Γ-point phonons, permittivity and Born charges with their ground state (4 atoms, 256 k-points, 864-point k-mesh for the density and further k-points of its own for the field's response): 1.8 min on 4 vCPUs (AMD EPYC).", "pydefect, finite-size charge corrections, 19 runs: 1 to 3 s each on 4 vCPUs, summing to 42 s.", "Its runs, timed or not, include those on the perfect crystal, and any on an element, but not those behind its hull of competing phases."]}}